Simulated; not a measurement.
{"formula": "KNaCe2S4", "space_group": "Imma", "property": "band gap", "method": {"name": "HSE06, without phonons or spin–orbit coupling", "program": "dft", "known_error": "We have no test on such magnets, and in our tests on 44 magnetic insulators of 3d metals HSE06 missed the measured gap by 0.7 eV on average."}, "notes": ["The remaining notes are on the crystal's structure and ground state.", "r²SCAN leaves the 4f electron of trivalent Ce at the Fermi level, which can make an insulator a metal. A partly filled 4f shell has several states in r²SCAN, and a calculation can end in one that is up to 0.1 eV per atom above the lowest.", "r²SCAN+rVV10 can choose the wrong magnetic order, or give one to a crystal that really has none."], "caution": "The crystal's structure or ground state is in some doubt; see the notes after the results.", "structure": {"cell": {"a": 8.348, "b": 8.475, "c": 11.912}, "sites": [["K", "4c", 0.25, 0.25, 0.25], ["Na", "4a", 0, 0, 0], ["Ce", "4b", 0, 0, 0.5], ["Ce", "4d", 0.25, 0.25, 0.75], ["S", "8h", 0, 0.0217, 0.7413], ["S", "8i", 0.2354, 0.25, 0.5102]], "relaxed_in": "r²SCAN+rVV10", "starting_structure": "a calculated one from the Alexandria database"}, "values": {"band_gap_eV": 2.52, "gap_type": "direct", "valence_top_at": "Γ", "conduction_bottom_at": "Γ", "least_direct_gap_eV": 2.52}, "ground_state": {"method": "r²SCAN+rVV10", "program": "dft", "energy_above_hull_meV_per_atom": 19, "band_gap_eV": 0.43, "magnetic_order": "ferromagnetic", "kind_of_order_is_decided_in_this_method": false}, "notes_on_the_results": {"notes": ["Both edges belong to the majority spin.", "The remaining notes are on the crystal's structure and ground state.", "The magnetic order is undecided, since the lowest states are too close to rank with confidence.", "The gap depends on the order: in r²SCAN+rVV10 and on the same k-points, another state, with opposed spins and no net moment, has a gap that is 0.08 eV wider."]}, "run_times": {"this_property": ["HSE06 single point with band energies (16 atoms, 16 k-points, bands at 3 k-points, spin-polarised): 2.0 min on 16 vCPUs (AMD EPYC)."]}}